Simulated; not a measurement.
{"formula": "ScAu3", "space_group": "Pmmn", "property": "orbital make-up of the electronic states", "method": {"name": "r²SCAN, with Löwdin's projections of the states", "program": "our DFT code", "known_error": "In our tests on 61 crystals, our DFT code and VASP agreed within 0.05 eV on a centre and 1 point on a share nine times in ten, but another choice of orbitals often changes a share by 10 to 60% of itself, and typically moves a centre by 0.1 eV, or by 0.3 for an early metal's d and 0.7 for a metal's p."}, "notes": ["Our DFT code projects the states on free atoms' orbitals, made orthogonal by Löwdin's method, and our own script averages over energy, so counts and shares are approximate.", "A shell's centre is the mean energy of the middle 80% of its filled states, over all its element's atoms, and its marks are the means around their 10% and 90% points. Its count includes its share of the bonds, so a formally empty shell has one too.", "Energies are from the Fermi level, and states are counted down to −12 eV, or −17 for Sc 3d. A shell may have gaps between its marks, so its centre is a mean and needn't be a level. Weight in a distant band can pull a mark far out, and the centre too.", "Densities of states are of both spins, and are converged to about 5%, except beside narrow peaks and in dips. Those at the Fermi level are averaged over about 0.1 eV, so beside a steep edge they take in its tail.", "The d shell of Sc is wide enough to take in part of the neighbours' states, so its weight in the filled states and at the Fermi level can be too high.", "These states are calculated without spin–orbit coupling, which would split Au 5d."], "caution": "Some of these results are doubtful; see the notes after them.", "values": {"filled_shells": {"Sc 3d": {"electrons_per_atom": 1.9, "centre_eV": -2.79, "lower_mark_eV": -6.4, "upper_mark_eV": -0.3}, "Au 5d": {"electrons_per_atom": 9.7, "centre_eV": -4.79, "lower_mark_eV": -6.4, "upper_mark_eV": -3.0}}, "states_at_the_fermi_level_per_eV_per_atom": 0.38, "mean_states_per_eV_per_atom_in_ranges_from_the_fermi_level": {"−1.5 to 0 eV": 0.36, "−0.3 to 0 eV": 0.4, "0 to 0.3 eV": 0.35, "0 to 1.5 eV": 0.4}, "shares_at_the_fermi_level_percent": {"Sc 3d": 44, "Au 5d": 13, "the rest": 43}, "states_at_the_fermi_level_per_eV_per_atom_of_its_element": {"Sc 3d": 0.67, "Au 5d": 0.064}}, "structure": {"origin_choice": 2, "cell": {"a": 4.854, "b": 5.893, "c": 5.017}, "sites": [["Sc", "2a", 0.25, 0.25, 0.1545], ["Au", "2b", 0.25, 0.75, 0.1563], ["Au", "4e", 0.25, 0.502, 0.6619]], "relaxed_in": "r²SCAN", "starting_structure": "a calculated one from the Materials Cloud three-dimensional crystals database, as copied in the data set Massive Atomic Diversity"}, "ground_state": {"method": "r²SCAN", "program": "our DFT code", "energy_above_hull_meV_per_atom": 10, "magnetic_order": "none"}, "notes_on_the_results": {"notes": ["Within 1.5 eV of the Fermi level the density of states, per eV and atom and averaged over about 0.1 eV, is highest (0.62) at the upper end of that range. Within 1.5 eV of the Fermi level it is lowest (0.26) at −1.00 eV.", "The rest of the states lies in shells that aren't named, such as most elements' outer s, or in no orbital, as between the atoms. At the Fermi level it is so large that the named shells are a poor description. Most metals' empty p shells aren't projected on, so their neighbours' counts and shares take in part of that weight.", "The remaining notes are on the crystal's structure and ground state.", "Learned potentials relaxed some other structures of this formula and put them higher, and DFT didn't calculate them, so one may still be lower."]}, "run_times": {"this_property": ["Our DFT code, r²SCAN single point with density of states (8 atoms, 336 k-points, 2,002-point k-mesh for the density of states): 13 s on 16 vCPUs (AMD EPYC)."]}}